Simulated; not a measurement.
{"formula": "Zn2SnSiP4", "space_group": "I-4", "property": "point defect", "of": {"defect": "Sb on Sn's site"}, "method": {"name": "HSE06 supercell at one k-point, with the atoms held where r²SCAN left them after a search in PBEsol, and corrected for its size", "program": "VASP 6.6.1, with our DFT code for the band gap and the permittivities, and pydefect 0.10.1 for the correction", "known_error": "Twenty donors' levels were 0.13 eV from measured ones on average, but the eight deeper than 0.1 eV were 0.3 off and the worst 1.2."}, "notes": ["Charges from +1 to −1 were calculated, in a supercell of 48 atoms whose images lie 10.3 Å apart. There, at one mean-value k-point, away from Γ, VASP relaxed eleven defect structures with PBEsol, and then, with r²SCAN, the best at each charge that the defect held. A relaxation stops, often at its first step in the second functional, once it is predicted to gain under 4 meV more in the first or 8 meV in the second, and that gain is counted. One that runs out of steps may have up to 50 meV left. The size correction (after Kumagai and Oba) uses a static permittivity of 12.1.", "Only the nearest neighbours are listed, so longer bonds may be left out.", "The remaining notes are on the crystal's structure and ground state.", "The gap in r²SCAN is typically 20 to 30% too narrow, by our tests."], "caution": "Some of these results are doubtful; see the notes after them.", "values": {"host_band_gap_eV": 1.95, "stable_charges": [1, 0, -1], "transition_levels": [{"charges": "+1/0", "above_valence_band_eV": 1.55, "below_conduction_band_eV": 0.4}, {"charges": "0/-1", "above_valence_band_eV": 1.85, "below_conduction_band_eV": 0.1}]}, "structure": {"cell": {"a": 5.512, "c": 10.9}, "sites": [["Zn", "2a", 0, 0, 0], ["Zn", "2c", 0, 0.5, 0.25], ["Sn", "2b", 0, 0, 0.5], ["Si", "2d", 0, 0.5, 0.75], ["P", "8g", 0.2284, 0.2482, 0.8667]], "relaxed_in": "r²SCAN", "starting_structure": "a calculated one from the Open Quantum Materials Database"}, "ground_state": {"method": "r²SCAN", "program": "our DFT code", "energy_above_hull_meV_per_atom": 9, "magnetic_order": "none"}, "notes_on_the_results": {"notes": ["VASP then ran HSE06 on three of the defect's structures and on the perfect cell, with the atoms held. Those are the states that were stable in r²SCAN or might become so, and the hybrid hasn't tested any other charge. The valence-band top is the perfect cell's highest level, moved by r²SCAN's step from its k-point to the true top, and the gap of 1.9 eV is HSE06's by our DFT code. These values leave out spin–orbit coupling, which narrows the ground state's gap by 0.02 eV.", "As the Fermi level rises through the gap, the defect's charge goes from +1 to 0, then −1. (+1/0) lies 1.55 eV above the valence-band top and 0.40 eV below the conduction-band bottom. (0/−1) lies 1.85 eV above the valence-band top and 0.10 eV below the conduction-band bottom.", "Counting from the valence-band top, the study from r²SCAN's energies, in the same gap, has (+1/0) at 1.40 eV; (0/−1) at 1.77 eV.", "At a charge of +1, it has 4 P at 2.51 Å, where Sn had 4 P at 2.51 Å. At a charge of 0, with one unpaired electron and 75% of the atoms' spin on three P and one Sb, it has 4 P at 2.56 to 2.60 Å, where Sn had 4 P at 2.51 Å. At a charge of −1, it has 4 P at 2.62 to 2.71 Å, where Sn had 4 P at 2.51 Å, and lies 0.3 Å off the site.", "The level (0/−1) lies so near the conduction-band bottom that the charge −1 may not be stable."]}, "run_times": {"this_property": ["Our DFT code, r²SCAN single point (8 atoms, 4×4×4 k-mesh): 6 s on 4 vCPUs (Intel Xeon 6975P-C).", "Our DFT code, HSE06 single point with band energies (8 atoms, 5×5×5 k-mesh, bands at 6 k-points): 51 s on 16 vCPUs (AMD EPYC).", "Our DFT code, r²SCAN single point with band energies (8 atoms, 128 k-points, bands at 4 k-points): 5 s on 4 vCPUs (Intel Xeon 6975P-C).", "Our DFT code, r²SCAN DFPT Γ-point phonons, permittivity and Born charges with their ground state (8 atoms, 5×5×5 k-mesh, further k-points of its own for the field's response): 18 s on 16 vCPUs (AMD EPYC).", "pydefect, finite-size charge corrections, 16 runs: 2 to 3 s each on 4 vCPUs (AMD EPYC), summing to 38 s.", "Its runs, timed or not, include those on the perfect crystal, and the semilocal search for the defect's structures."]}}